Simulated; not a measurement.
{"formula": "SmCoC2", "space_group": "Amm2", "property": "phonon-limited electrical resistivity", "method": {"name": "Harmonic phonons and their coupling to the electrons by linear response in r²SCAN, without spin–orbit coupling, and then the Boltzmann equation, whose result our own script scales to the converged plasma energy", "program": "our DFT code", "known_error": "In our tests it gave 0.35 to 1.6 times the measured resistivities of 37 compounds, and typically 0.85 times, but no crystal in those tests has 4f moments."}, "notes": ["The mesh of phonons stands for a supercell 11 Å wide. The electrons' smearing of 0.4 eV, with which the phonons were calculated, can hide a weak charge-density wave. For the sums over the Fermi surface, the phonons and their coupling were interpolated onto a much denser mesh.", "The resistivity that is given without an axis is the inverse of the conductivity's mean over directions, the mean free path is a mean too, and the plasma energy a root mean square.", "The 4f moments of Sm, which would scatter the carriers too, are left out.", "In our tests on 20 superconductors, λ in r²SCAN was typically 1.5 times the value inferred from experiment.", "The remaining notes are on the crystal's structure and ground state.", "A real form can lie above another if it is made at high pressure or temperature. DFT can also misrank two forms, as r²SCAN puts rutile above anatase, and hcp Co above bcc.", "Sm is calculated as trivalent, with its 4f electrons held in the core, so their moment and levels are left out. Its PAW file is pslibrary's, regenerated with an added f projector that was set by agreement with VASP.", "r²SCAN puts the magnetic metals Cr, Fe and Co too low in energy beside many of their compounds, so one that has been made can seem unstable, most of all where that element is among its competing phases."], "caution": "Some of these results are doubtful; see the notes after them.", "values": {"resistivity_300K_microohm_cm": 59, "resistivity_by_axis_300K_microohm_cm": {"a": 54, "b": 67, "c": 57}, "resistivity_rise_300K_percent_per_K": 0.44, "resistivity_77K_microohm_cm": 5.5, "resistivity_of_8nm_wire_along_best_of_three_axes_300K_microohm_cm": 83, "current_weighted_mean_free_path_300K_nm": 5.6, "drude_lifetime_300K_fs": 19, "electronic_thermal_conductivity_by_wiedemann_franz_300K_W_per_m_K": 12, "plasma_energy_eV": 2.1, "plasma_energy_by_axis_eV": {"a": 2.2, "b": 2.0, "c": 2.1}, "root_mean_square_fermi_speed_1e6_m_per_s": 0.26, "states_of_both_spins_at_fermi_level_per_eV_per_atom": 0.32, "electron_phonon_coupling_lambda": 0.25, "transport_electron_phonon_coupling": 0.27, "phonon_energy_below_which_half_of_the_transport_coupling_lies_meV": 28, "phonon_energy_below_which_half_of_the_resistivity_at_77K_lies_meV": 16}, "structure": {"cell": {"a": 3.715, "b": 4.489, "c": 6.015}, "sites": [["Sm", "2a", 0, 0, 0], ["Co", "2b", 0.5, 0, 0.386], ["C", "4e", 0.5, 0.1531, 0.6932]], "relaxed_in": "r²SCAN", "starting_structure": "a calculated one from the Materials Project"}, "ground_state": {"method": "r²SCAN", "program": "our DFT code", "energy_above_hull_meV_per_atom": 16, "magnetic_order_without_4f_moments": "none"}, "notes_on_the_results": {"notes": ["The density of states is averaged over much less than 0.1 eV, and a mean over that range differs from it.", "In μΩ cm, the resistivity is 1207 times the transport coupling, λ_tr, over the square of the plasma energy in eV, times 0.82 for how fully 300 K excites the phonons, and times 0.98 for the rest: the current favours the states that scatter least, and the bands change within kT of the Fermi level. The rise with temperature and the value at 77 K are by Ziman's formula, which at 77 K lay 10 to 80% above the full Boltzmann equation in our tests.", "The wire is a square one along a, the best of three directions at right angles, whose walls scatter every electron diffusely. Wires in other directions may differ: in our two tests on cubic metals, they gave up to 7% more in NiAl, and about twice as much in ReO₃.", "The mean free path isn't scaled to the converged plasma energy, and its convergence with the mesh for the Fermi surface wasn't checked. With an eighth of the points on the mesh for the Fermi surface, the resistivity comes out within 1%, and the wire's differs by under 1%. The full mesh's density of states is within 3% of the converged one. The phonons' own mesh wasn't refined. The phonons were calculated directly at none of the wavevectors that would double the primitive cell, so an instability there could be missed.", "The remaining notes are on the crystal's structure and ground state.", "The crystal lies 16 meV per atom above another structure of this formula, one from the Materials Project in space group Cc."]}, "run_times": {"this_property": ["Our DFT code, r²SCAN single point (4 atoms, 180 k-points): 6 s on 4 vCPUs (Intel Xeon).", "Our DFT code, r²SCAN relaxation (4 atoms, 720 k-points, 4 steps): 16 s on 4 vCPUs (Intel Xeon).", "Our DFT code, r²SCAN relaxation (4 atoms, 4,050 k-points, 4 steps): 40 s on 16 vCPUs (Intel Xeon).", "Our DFT code, r²SCAN DFPT electron–phonon coupling with its ground state, Boltzmann resistivity and Eliashberg equations (4 atoms, 9×9×9 k-mesh, 3×3×3 q-mesh, 22×22×22 fine k- and q-mesh): 19 min on 16 vCPUs (Intel Xeon).", "Together these used 5.3 vCPU-hours."]}}